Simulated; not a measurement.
{"material": "amorphous Ga₀.₉Sc₀.₁O₁.₅ on 4H-SiC", "family": "amorphous insulators on GaN and silicon carbide", "design": {"channel": "4H-SiC", "host": "Ga", "guest": "Sc", "share": 0.1, "nitrogen": 0}, "what": "one cell of amorphous Ga₀.₉Sc₀.₁O₁.₅", "formula": "Ga45Sc5O75", "method": "Quenched from the melt with the learned potential PET-MAD, which also gave the vibrations, and relaxed with its cell in r²SCAN (our DFT code). The gap with vibrations is from one snapshot, so its difference from the gap at rest is noisy. A gap is at Γ. It passes over one filled level for every 20 anions, and up to as many empty ones that are spread over fewer than ten atoms. The optical permittivity is from r²SCAN in VASP.", "check_against_measurements": {"summary": "Barriers for holes were compared with 18 photoemission values from three groups, mostly of simple oxides on GaN. A change of insulator within one group's values was 0.63 eV off, against 1.03 eV for predicting no change, but among the metal oxides alone it was hardly better than predicting no change. Barriers for electrons failed the same check (1.6 eV off, no better than no change), and oxynitrides, the interface's own dipole and the other properties are unchecked.", "properties": {"barrier for holes": {"bar": "missed, with an error in a change of 0.63 eV, where 0.5 was allowed and predicting no change gives 1.03", "least_change_taken_as_resolved": "0.65 eV"}}, "failed": {"barrier for electrons": "an error in a change of 1.63 eV, against a bar of 0.50 and 1.60 for predicting no change"}}, "known_limit": "Against 12 measured cases on GaN and SiC, ten of this method's conduction edges were within about 0.8 eV, as often high as low. MgO's was about 3 eV too low, and that of an oxide of Al and Ti 1.5 eV too high. So a change in the barrier for electrons between insulators was no better than predicting none.", "caveats": ["By our own rule, a cell is partly crystallised if its cations' strongest Bragg peak is over half a perfect crystal's. Glassy ones have 0.15 to 0.4 of it, and some lie between.", "The hybrid's gaps of these glasses can miss those of real films by about 2 eV either way. Silica's is 9.9 eV against a measured 8.9 (Afanas'ev and Stesmans, 2000), and MgO's barriers on GaN are 2.3 eV for holes and 0.1 for electrons, against a measured 1.2 and 2.8 (Supardan and colleagues, 2019)."], "quench_ps": 14.7, "partly_crystallised": false, "density_g_cm3": 4.698, "optical_permittivity_zz": 3.362, "gap_ev": {"r2scan": 2.782, "hse06": 3.903, "dielectric_dependent_pbe0": 5.108, "dielectric_dependent_pbe0_with_vibrations": 4.862}, "cations": {"Ga": {"anions_around": 4.378, "median_bond_angstrom": 1.88}, "Sc": {"anions_around": 5.8, "median_bond_angstrom": 2.1}}, "largest_force_left_ev_angstrom": 0.042, "structure_from_learned_potential": {"lattice_angstrom": [[11.704, 0.0, 0.0], [0.0, 11.704, 0.0], [0.0, 0.0, 11.704]], "sites_fractional": [["O", 0.661, 0.8479, 0.2922], ["O", 0.5369, 0.0495, 0.2203], ["O", 0.9183, 0.7171, 0.7341], ["O", 0.4027, 0.4697, 0.3394], ["Ga", 0.4074, 0.8099, 0.6164], ["Ga", 0.6895, 0.9165, 0.7242], ["Ga", 0.9245, 0.32, 0.1519], ["Ga", 0.6821, 0.7072, 0.2198], ["O", 0.6871, 0.4286, 0.9825], ["O", 0.2624, 0.3446, 0.6872], ["Ga", 0.4024, 0.1573, 0.9892], ["Ga", 0.887, 0.3158, 0.6256], ["Sc", 0.7399, 0.2686, 0.3598], ["O", 0.3467, 0.1997, 0.2944], ["O", 0.9403, 0.0155, 0.5476], ["O", 0.4048, 0.0628, 0.4958], ["O", 0.4821, 0.7659, 0.7475], ["Ga", 0.5281, 0.4072, 0.9816], ["Ga", 0.2554, 0.5739, 0.8455], ["Ga", 0.689, 0.5935, 0.0012], ["O", 0.1206, 0.5394, 0.7694], ["Ga", 0.4454, 0.5441, 0.2001], ["Ga", 0.6878, 0.9948, 0.2335], ["Ga", 0.2676, 0.3754, 0.0383], ["O", 0.9959, 0.7014, 0.2354], ["Ga", 0.9543, 0.0501, 0.7179], ["Ga", 0.4298, 0.9524, 0.1575], ["Ga", 0.9514, 0.6027, 0.129], ["O", 0.6292, 0.8929, 0.8683], ["O", 0.7653, 0.1074, 0.3136], ["O", 0.2195, 0.1166, 0.7162], ["O", 0.1643, 0.1056, 0.3482], ["O", 0.2215, 0.8225, 0.1105], ["Ga", 0.7194, 0.869, 0.9934], ["O", 0.5636, 0.2631, 0.3448], ["Sc", 0.4483, 0.9003, 0.8636], ["O", 0.3608, 0.9482, 0.7004], ["O", 0.5328, 0.5814, 0.9507], ["Ga", 0.4265, 0.3754, 0.7089], ["Sc", 0.9164, 0.032, 0.0295], ["O", 0.5875, 0.0286, 0.6751], ["O", 0.7924, 0.5922, 0.1475], ["O", 0.516, 0.8409, 0.5054], ["Ga", 0.877, 0.6262, 0.4614], ["Ga", 0.983, 0.8016, 0.3497], ["Ga", 0.5504, 0.9961, 0.5232], ["Ga", 0.7298, 0.3497, 0.8451], ["O", 0.1317, 0.8667, 0.3394], ["Ga", 0.3391, 0.7373, 0.0408], ["O", 0.3162, 0.7086, 0.8937], ["O", 0.7435, 0.36, 0.6774], ["O", 0.7838, 0.3575, 0.226], ["O", 0.7136, 0.7896, 0.6272], ["O", 0.855, 0.8009, 0.4562], ["O", 0.5969, 0.5639, 0.2188], ["O", 0.1917, 0.2812, 0.1265], ["O", 0.0244, 0.7073, 0.4985], ["O", 0.3277, 0.0582, 0.0902], ["Ga", 0.1481, 0.4487, 0.6442], ["O", 0.8868, 0.3819, 0.8629], ["Ga", 0.505, 0.6185, 0.8], ["Ga", 0.9517, 0.2334, 0.884], ["Ga", 0.2034, 0.9555, 0.7535], ["O", 0.9927, 0.6376, 0.9769], ["O", 0.4741, 0.0748, 0.8795], ["O", 0.2277, 0.5386, 0.5436], ["O", 0.004, 0.2683, 0.281], ["Ga", 0.5154, 0.3928, 0.4203], ["O", 0.5082, 0.4178, 0.5742], ["O", 0.8663, 0.2748, 0.4737], ["O", 0.9885, 0.4514, 0.095], ["O", 0.9084, 0.2085, 0.0432], ["O", 0.2581, 0.7835, 0.5979], ["O", 0.9069, 0.5022, 0.3657], ["Ga", 0.7636, 0.6587, 0.7126], ["O", 0.2333, 0.658, 0.3628], ["O", 0.8774, 0.8646, 0.9682], ["O", 0.3828, 0.5234, 0.7641], ["Ga", 0.1754, 0.2545, 0.2748], ["Ga", 0.074, 0.002, 0.275], ["O", 0.0176, 0.3981, 0.5722], ["O", 0.505, 0.2441, 0.0723], ["Ga", 0.8456, 0.0283, 0.4291], ["O", 0.6262, 0.5716, 0.7099], ["O", 0.2032, 0.5002, 0.9752], ["O", 0.3498, 0.917, 0.29], ["O", 0.6722, 0.4344, 0.427], ["Sc", 0.0307, 0.4726, 0.9196], ["Ga", 0.9103, 0.7348, 0.8892], ["Ga", 0.2115, 0.2488, 0.803], ["O", 0.6968, 0.974, 0.4737], ["Ga", 0.7498, 0.5033, 0.2883], ["Ga", 0.2572, 0.502, 0.3926], ["Ga", 0.9922, 0.3708, 0.4083], ["Ga", 0.3181, 0.0591, 0.3603], ["O", 0.8391, 0.9449, 0.7339], ["O", 0.946, 0.2065, 0.7171], ["O", 0.6614, 0.7453, 0.0686], ["Ga", 0.3619, 0.1003, 0.6467], ["Ga", 0.2485, 0.7831, 0.265], ["O", 0.4585, 0.2141, 0.6818], ["O", 0.9843, 0.074, 0.8806], ["Ga", 0.6689, 0.4711, 0.5914], ["O", 0.3178, 0.2704, 0.9208], ["O", 0.5323, 0.3468, 0.8333], ["O", 0.0936, 0.3072, 0.8805], ["O", 0.2539, 0.9452, 0.8993], ["O", 0.7476, 0.9919, 0.0904], ["Ga", 0.4856, 0.2052, 0.2221], ["Ga", 0.5722, 0.163, 0.786], ["O", 0.9282, 0.9549, 0.3083], ["O", 0.409, 0.4406, 0.0862], ["O", 0.3651, 0.6758, 0.1819], ["Ga", 0.6886, 0.8074, 0.4572], ["O", 0.064, 0.9248, 0.7042], ["O", 0.0713, 0.0128, 0.1162], ["Ga", 0.1784, 0.6882, 0.5116], ["Ga", 0.2016, 0.9657, 0.0432], ["Sc", 0.9322, 0.8424, 0.6174], ["O", 0.1614, 0.3818, 0.3741], ["O", 0.7658, 0.6593, 0.8774], ["O", 0.7113, 0.1932, 0.8436], ["O", 0.732, 0.653, 0.3704], ["O", 0.4489, 0.8578, 0.0356], ["O", 0.8054, 0.5662, 0.5865]]}, "structure_after_r2scan": {"lattice_angstrom": [[11.661, 0.151, 0.041], [0.151, 11.992, -0.192], [0.041, -0.192, 11.536]], "sites_fractional": [["O", 0.6678, 0.8487, 0.292], ["O", 0.5332, 0.0422, 0.2319], ["O", 0.9194, 0.7223, 0.7315], ["O", 0.4026, 0.4699, 0.3357], ["Ga", 0.4094, 0.8145, 0.6139], ["Ga", 0.6936, 0.918, 0.7228], ["Ga", 0.9234, 0.3193, 0.1494], ["Ga", 0.6847, 0.7078, 0.2219], ["O", 0.6842, 0.4428, 0.9799], ["O", 0.2635, 0.343, 0.6859], ["Ga", 0.3963, 0.1581, 0.0006], ["Ga", 0.8881, 0.3187, 0.626], ["Sc", 0.7395, 0.2694, 0.3566], ["O", 0.3404, 0.1955, 0.3137], ["O", 0.9457, 0.0148, 0.54], ["O", 0.4054, 0.061, 0.4971], ["O", 0.4741, 0.7705, 0.75], ["Ga", 0.5249, 0.4402, 0.9672], ["Ga", 0.2486, 0.5664, 0.8523], ["Ga", 0.6916, 0.6015, 0.9976], ["O", 0.1158, 0.5318, 0.7723], ["Ga", 0.4466, 0.5484, 0.2026], ["Ga", 0.6874, 0.9927, 0.2362], ["Ga", 0.2746, 0.3741, 0.0412], ["O", 0.0042, 0.6937, 0.2363], ["Ga", 0.9545, 0.0519, 0.7069], ["Ga", 0.4282, 0.9499, 0.161], ["Ga", 0.9535, 0.5962, 0.1314], ["O", 0.6337, 0.8951, 0.8685], ["O", 0.7618, 0.1061, 0.3184], ["O", 0.2209, 0.1182, 0.7185], ["O", 0.1572, 0.1008, 0.3446], ["O", 0.2247, 0.8233, 0.1099], ["Ga", 0.724, 0.8678, 0.9938], ["O", 0.5627, 0.2609, 0.3535], ["Sc", 0.4533, 0.9097, 0.8642], ["O", 0.3637, 0.9525, 0.6977], ["O", 0.5312, 0.5996, 0.9476], ["Ga", 0.4276, 0.3743, 0.7079], ["Sc", 0.9154, 0.0318, 0.0239], ["O", 0.5864, 0.0264, 0.6777], ["O", 0.7944, 0.593, 0.1508], ["O", 0.5188, 0.8418, 0.5024], ["Ga", 0.8799, 0.6276, 0.4632], ["Ga", 0.9829, 0.7988, 0.3473], ["Ga", 0.55, 0.9935, 0.5218], ["Ga", 0.7232, 0.352, 0.8427], ["O", 0.1288, 0.8641, 0.3394], ["Ga", 0.3463, 0.7384, 0.0378], ["O", 0.3079, 0.6984, 0.8949], ["O", 0.7429, 0.367, 0.676], ["O", 0.7826, 0.3594, 0.2248], ["O", 0.7097, 0.7891, 0.628], ["O", 0.8588, 0.7977, 0.4572], ["O", 0.5977, 0.5704, 0.2172], ["O", 0.2108, 0.2767, 0.1298], ["O", 0.0281, 0.7035, 0.5015], ["O", 0.3246, 0.0531, 0.0944], ["Ga", 0.1498, 0.4467, 0.6413], ["O", 0.8823, 0.3761, 0.8637], ["Ga", 0.4929, 0.6257, 0.7939], ["Ga", 0.9486, 0.2298, 0.8807], ["Ga", 0.2061, 0.9612, 0.7519], ["O", 0.9908, 0.6288, 0.9772], ["O", 0.4736, 0.0781, 0.8848], ["O", 0.2275, 0.5372, 0.5437], ["O", 0.0062, 0.2702, 0.2775], ["Ga", 0.5138, 0.3945, 0.4201], ["O", 0.5078, 0.4179, 0.5758], ["O", 0.8644, 0.2842, 0.4702], ["O", 0.9876, 0.4462, 0.0956], ["O", 0.9075, 0.2061, 0.0417], ["O", 0.2621, 0.7839, 0.5941], ["O", 0.9067, 0.5042, 0.3635], ["Ga", 0.7612, 0.6631, 0.7103], ["O", 0.2351, 0.6551, 0.3612], ["O", 0.8823, 0.8622, 0.9653], ["O", 0.3801, 0.5201, 0.7677], ["Ga", 0.1762, 0.2495, 0.2767], ["Ga", 0.0689, 0.9954, 0.2746], ["O", 0.0188, 0.3957, 0.5728], ["O", 0.4928, 0.2363, 0.0914], ["Ga", 0.8425, 0.0233, 0.4285], ["O", 0.6203, 0.5817, 0.7043], ["O", 0.199, 0.4895, 0.9781], ["O", 0.3464, 0.9147, 0.2933], ["O", 0.6685, 0.4395, 0.4234], ["Sc", 0.0267, 0.4631, 0.9192], ["Ga", 0.9158, 0.7291, 0.8896], ["Ga", 0.2143, 0.2516, 0.8032], ["O", 0.6992, 0.9699, 0.4778], ["Ga", 0.7479, 0.505, 0.2883], ["Ga", 0.2535, 0.5011, 0.3878], ["Ga", 0.9904, 0.3739, 0.4067], ["Ga", 0.3108, 0.0547, 0.3652], ["O", 0.8416, 0.9487, 0.7258], ["O", 0.9424, 0.2051, 0.711], ["O", 0.6686, 0.7482, 0.0691], ["Ga", 0.365, 0.102, 0.6504], ["Ga", 0.2496, 0.78, 0.2653], ["O", 0.4598, 0.2139, 0.6878], ["O", 0.9813, 0.073, 0.8733], ["Ga", 0.6691, 0.4759, 0.5905], ["O", 0.323, 0.2701, 0.9193], ["O", 0.5375, 0.3604, 0.8298], ["O", 0.0901, 0.3009, 0.8815], ["O", 0.257, 0.9417, 0.8976], ["O", 0.7469, 0.9925, 0.0901], ["Ga", 0.4791, 0.1959, 0.2375], ["Ga", 0.5725, 0.1575, 0.7893], ["O", 0.9232, 0.9466, 0.3036], ["O", 0.4124, 0.4497, 0.0805], ["O", 0.3695, 0.6803, 0.1817], ["Ga", 0.6903, 0.8058, 0.4582], ["O", 0.07, 0.9285, 0.6966], ["O", 0.0675, 0.0093, 0.1138], ["Ga", 0.1823, 0.6852, 0.5144], ["Ga", 0.2026, 0.9615, 0.044], ["Sc", 0.9424, 0.8406, 0.6178], ["O", 0.1605, 0.3832, 0.372], ["O", 0.7706, 0.6593, 0.8741], ["O", 0.7089, 0.1987, 0.842], ["O", 0.7288, 0.6562, 0.3758], ["O", 0.4508, 0.8571, 0.0335], ["O", 0.8075, 0.5666, 0.5867]]}, "run_times": ["r²SCAN and HSE06 on the channel's crystal in our DFT code (8 atoms): 8 s on 16 vCPUs (Intel Xeon).", "melt, quench and vibrations of the glass with PET-MAD, 6 runs (125 atoms): 2,678 to 3,683 s each on 4 vCPUs (AMD EPYC).", "r²SCAN relaxation of the glass in our DFT code, 6 runs (125 atoms): 161 to 437 s each on 16 vCPUs (AMD EPYC, Intel Xeon).", "levels of the glass in our DFT code, once with HSE06 and twice with dielectric-dependent PBE0, 6 runs (125 atoms): 468 to 979 s each on 16 vCPUs (AMD EPYC, Intel Xeon).", "melt and quench of the insulator on the channel with PET-MAD, 10 runs (295 atoms): 1,251 to 1,801 s each on 16 vCPUs (AMD EPYC, Intel Xeon).", "r²SCAN relaxation of the stack in our DFT code, 10 runs (391 atoms): 218 to 850 s each on 16 vCPUs (Intel Xeon)."]}